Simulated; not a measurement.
{"formula": "Y2PO", "space_group": "Pmmn", "property": "optical response and colour of a metal", "method": {"name": "r²SCAN", "program": "dft", "known_error": "In our tests on 21 metals, its reflectance near 633 nm missed the measured one by 4 percentage points in the median, but by 19 to 28 in copper, TiN and AuAl₂, and in an earlier test by 38 in VN."}, "notes": ["The spectrum is that of independent particles, without local fields or spin–orbit coupling. The free electrons' damping isn't calculated, but taken as 0.1 eV. The transitions between bands are smeared by 0.1 eV, and their lifetimes, which would smooth peaks and dips, are left out.", "A reflectance is a flat surface's at normal incidence, and the colour is that of its mirror reflection in daylight. They and ε are means over polarisations. The film is free-standing and has that mean ε, and the sunlight is AM1.5G. The sphere is far smaller than the wavelength, and a value for a range is a mean over photon energy. The dip is the lowest clear local minimum from 390 to 750 nm, and its place is only rough.", "The lowest plasmon is taken as the first energy at which ε₁ rises through zero with an ε₂ under 2, or under 5 if that zero is sharp. The strongest peak of energy loss can lie far higher."], "values": {"unscreened_plasma_energy_of_free_electrons_eV": 2.35, "least_unscreened_plasma_energy_over_polarisations_eV": 0.23, "polarisation_of_plasmon_and_onset": "along b", "lowest_plasmon_eV": 0.8, "interband_onset_eV": 0.75, "width_of_clear_window_above_plasmon_eV": 0.0, "reflectance_percent": {"450 nm": 25, "550 nm": 26, "633 nm": 20, "650 nm": 20}, "permittivity_at_633_nm": {"ε1": 5.5, "ε2": 3.0}, "dip_in_reflectance": {"wavelength_nm": 660, "reflectance_percent": 19}, "interband_ε2": {"0.5 eV": 2.0, "0.75 eV": 1.9, "1 eV": 8.5, "1.25 eV": 13, "1.5 eV": 6.7, "2 eV": 3.0, "3 eV": 4.5, "5 eV": 8.2}, "colour_CIELAB": {"L*": 57, "a*": -6, "b*": -1, "C*": 7}, "sunlight_absorbed_by_an_opaque_piece_percent": 68, "daylight_through_a_10_nm_film_percent": 61, "width_of_hyperbolic_range_eV": 0.45, "absorption_of_a_small_sphere_in_water_um2_per_um3": {"400 to 700 nm": 11, "700 to 1350 nm": 10}, "mean_interband_ε2_from_800_to_2500_nm": 7.0}, "structure": {"origin_choice": 2, "cell": {"a": 3.783, "b": 4.139, "c": 10.218}, "sites": [["Y", "2a", 0.25, 0.25, 0.1075], ["Y", "2b", 0.25, 0.75, 0.3983], ["P", "2a", 0.25, 0.25, 0.8287], ["O", "2a", 0.25, 0.25, 0.4798]], "relaxed_in": "r²SCAN", "starting_structure": "a calculated one from the Alexandria database"}, "ground_state": {"method": "r²SCAN", "program": "dft", "energy_above_hull_meV_per_atom": 55, "magnetic_order": "none"}, "notes_on_the_results": {"notes": ["The free electrons' plasma energy is 2.35 eV (2.2 along a, 3.4 along b and 0.2 along c). The plasmon is given for light polarised along b, where the crystal conducts best. With the transitions between bands, the lowest plasmon lies at 0.80 eV, where that polarisation's ε₁ rises through zero and ε₂, with the free electrons' part, is 4.4. With such a loss a zero counts only if its width is under a fifth of its energy, and this one's width is 0.13 eV, which depends on the assumed damping. By axis, the lowest plasmons are: 0.57 eV along a, 0.80 eV along b and none under 8 eV (a zero at 6.57 eV is too damped) along c.", "Up to 8 eV, the mean ε₂ of the transitions between bands has local peaks of 13 at 1.2 eV, 5.8 at 2.6 eV, 8.4 at 4.9 eV and 6.1 at 7.2 eV. For light polarised along b, the ε₂ of the transitions between bands first reaches 1 at 0.75 eV. It is over 1 at the plasmon, so no clear window, in which it would stay under 1, opens there.", "At 633 nm, by axis, ε is 5.1 + 5.0i along a, 2.7 + 1.9i along b and 8.7 + 2.0i along c. Depending on the polarisation, it reflects 24% along a, 11% along b and 25% along c, a contrast of 14 points.", "Between 0.5 and 5 eV, a small sphere of it in water absorbs with its most prominent peak at 1.56 eV, where its cross-section for each volume is 22 μm² per μm³ and ε is −2.6 + 3.7i for the polarisation that absorbs most. By 5 eV that cross-section has risen further, to 42. The sphere's plasmon needs ε₁ near −3.5 and a small ε₂.", "From 0.3 eV, the lowest energy that is looked at, to 0.75 eV the crystal is hyperbolic: ε₁ is negative for one polarisation and positive for another, and in both larger in size than ε₂. The loss matters least at 0.31 eV, where ε is −32 + 14i along a, −99 + 36i along b and 16 + 5.7i along c. Its upper end is set by the negative ε₁, and just beyond it ε is −3.1 + 3.8i along b."]}, "run_times": {"this_property": ["r²SCAN single point with independent-particle optics (8 atoms, 378 k-points, 189-point k-mesh for the optics, 101 bands, k·p interpolation between the k-points): 49 s on 4 vCPUs (AMD EPYC)."]}}